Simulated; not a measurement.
{"formula": "Ba2Pd4In3Ga", "space_group": "P-4m2", "property": "optical response and colour of a metal", "method": {"name": "r²SCAN", "program": "dft", "known_error": "In our tests on 21 metals, its reflectance near 633 nm missed the measured one by 4 percentage points in the median, but by 19 to 28 in copper, TiN and AuAl₂, and in an earlier test by 38 in VN."}, "notes": ["The spectrum is that of independent particles, without local fields or spin–orbit coupling. The free electrons' damping isn't calculated, but taken as 0.1 eV. The transitions between bands are smeared by 0.1 eV, and their lifetimes, which would smooth peaks and dips, are left out.", "A reflectance is a flat surface's at normal incidence, and the colour is that of its mirror reflection in daylight. They and ε are means over polarisations. The film is free-standing and has that mean ε, and the sunlight is AM1.5G. The sphere is far smaller than the wavelength, and a value for a range is a mean over photon energy.", "The lowest plasmon is taken as the first energy at which ε₁ rises through zero with an ε₂ under 2, or under 5 if that zero is sharp. The strongest peak of energy loss can lie far higher. Over 8 eV ε₁ often grazes zero, so the plasmon can be many eV wide, and another zero could have counted. Its energy hasn't been tested against measurement."], "structure": {"cell": {"a": 4.81, "c": 10.374}, "sites": [["Ba", "2g", 0, 0.5, 0.2427], ["Pd", "1a", 0, 0, 0], ["Pd", "1b", 0.5, 0.5, 0], ["Pd", "2g", 0, 0.5, 0.6136], ["In", "1c", 0.5, 0.5, 0.5], ["In", "2g", 0, 0.5, 0.8784], ["Ga", "1d", 0, 0, 0.5]], "relaxed_in": "r²SCAN", "starting_structure": "a calculated one from the Alexandria database"}, "values": {"unscreened_plasma_energy_of_free_electrons_eV": 4.12, "least_unscreened_plasma_energy_over_polarisations_eV": 2.79, "polarisation_of_plasmon_and_onset": "across c", "lowest_plasmon_eV": 10.19, "interband_onset_eV": null, "reflectance_percent": {"450 nm": 43, "550 nm": 67, "633 nm": 69, "650 nm": 68}, "permittivity_at_633_nm": {"ε1": -12, "ε2": 13}, "interband_ε2": {"0.5 eV": 78, "0.75 eV": 48, "1 eV": 39, "1.25 eV": 28, "1.5 eV": 21, "2 eV": 11, "3 eV": 6.6, "5 eV": 4.1}, "plasmonic_quality_−ε1/ε2_at_633_nm": 0.92, "colour_CIELAB": {"L*": 85, "a*": -5, "b*": 20, "C*": 20}, "sunlight_absorbed_by_an_opaque_piece_percent": 33, "daylight_through_a_10_nm_film_percent": 41, "width_of_hyperbolic_range_eV": 0.0, "absorption_of_a_small_sphere_in_water_um2_per_um3": {"400 to 700 nm": 33, "700 to 1350 nm": 4.7}, "mean_interband_ε2_from_800_to_2500_nm": 39}, "ground_state": {"method": "r²SCAN", "program": "dft", "energy_above_hull_meV_per_atom": 59, "magnetic_order": "none"}, "notes_on_the_results": {"notes": ["The free electrons' plasma energy is 4.12 eV (4.6 across c and 2.8 along c). The plasmon is given for light polarised across c, where the crystal conducts best. That polarisation's ε₁ first rises through zero at 5.61 eV, but with an ε₂ of 3.6 that is too damped to count as a plasmon. With such a loss a zero counts only if its width is under a fifth of its energy, and this one's width is 4.18 eV. The lowest zero that is sharp, or has little loss, is the plasmon at 10.19 eV.", "Up to 8 eV, the mean ε₂ of the transitions between bands has a local peak of 6.5 at 3.1 eV. For light polarised across c, the ε₂ of the transitions between bands is already over 1 at 0.3 eV, the lowest energy that is looked at, so no onset is given. A clear window, in which it stays under 1 just above the plasmon, is looked for only where the plasmon lies under 5 eV.", "At 633 nm, depending on the polarisation, it reflects 70% across c and 67% along c, a contrast of 3 points.", "Between 0.5 and 5 eV, a small sphere of it in water absorbs with its most prominent peak at 2.68 eV, where its cross-section for each volume is 56 μm² per μm³ and ε is −3.6 + 4.8i for the polarisation that absorbs most. By 5 eV that cross-section has risen further, to 89. The sphere's plasmon needs ε₁ near −3.5 and a small ε₂.", "From 6.58 eV to 7.40 eV, ε₁ is negative for one polarisation and positive for another, and that is the widest of several such stretches. But to count as hyperbolic it has to be larger in size than ε₂ in both, and no such range is 0.05 eV wide. Within that stretch it comes nearest at 7.14 eV, where ε is −0.18 + 3.5i across c and 0.18 + 3.5i along c."]}, "run_times": {"this_property": ["r²SCAN single point with independent-particle optics (10 atoms, 294 k-points, 147-point k-mesh for the optics, 173 bands, k·p interpolation between the k-points): 2.1 min on 4 vCPUs (AMD EPYC)."]}}